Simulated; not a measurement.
{"formula": "Cs2CuNbS4", "space_group": "Fddd", "property": "band gap", "method": {"name": "HSE06, without phonons or spin–orbit coupling, but for the values that name the coupling", "program": "dft", "known_error": "In our tests on nine compounds of Cu with an early transition metal, HSE06 was usually too wide, by 0.3 eV on average, and in two such oxides of Ag it was within 0.25."}, "notes": ["HSE06's band edges were sought on its k-mesh, at points where the ground state's bands lie at or near their edges, and where its own levels pointed to a narrower gap. So a place that symmetry doesn't fix is usually taken from those bands, and is only rough.", "Coordinates of k are in the reciprocal axes of the conventional cell."], "values": {"band_gap_eV": 2.66, "gap_type": "indirect", "valence_top_at": "near k = (0.53, 0, 0)", "conduction_bottom_at": "Γ", "least_direct_gap_eV": 3.05, "least_direct_gap_at": "near k = (0.53, 0, 0)", "band_gap_with_spin_orbit_eV": 2.66}, "structure": {"origin_choice": 2, "cell": {"a": 5.581, "b": 14.055, "c": 24.314}, "sites": [["Cs", "16g", 0.125, 0.125, 0.3008], ["Cu", "8a", 0.125, 0.125, 0.125], ["Nb", "8b", 0.125, 0.125, 0.625], ["S", "32h", 0.1212, 0.281, 0.8227]], "relaxed_in": "r²SCAN+rVV10", "starting_structure": "a calculated one from the Alexandria database"}, "ground_state": {"method": "r²SCAN+rVV10", "program": "dft", "energy_above_hull_meV_per_atom": 0, "band_gap_eV": 1.92, "magnetic_order": "none"}, "notes_on_the_results": {"notes": ["Spin–orbit coupling doesn't change the gap in r²SCAN on this structure, and so is taken not to change HSE06's."]}, "run_times": {"this_property": ["HSE06 single point with band energies (16 atoms, 30 k-points, bands at 5 k-points): 26 s on 32 vCPUs (Intel Xeon).", "r²SCAN single point, 2 runs (16 atoms): 15 s (20 k-points) and 30 s (80 k-points) on 4 vCPUs (Intel Xeon).", "r²SCAN single point with band energies, 3 runs (16 atoms, 20 k-points): from 13 s (bands at 47 k-points) to 23 s (bands at 63 k-points) on 16 vCPUs (Intel Xeon), summing to 56 s.", "r²SCAN+SOC single point with band energies (16 atoms, 20 k-points, with a search for the band edges over many further k-points): 28 s on 16 vCPUs (Intel Xeon).", "Together these used 39 vCPU-minutes.", "Of these, the runs added for a study of the band edges with spin–orbit coupling (methods run: r²SCAN, r²SCAN+SOC) used 25 vCPU-minutes.", "A calculation may also rest on runs that weren't added for it."]}}